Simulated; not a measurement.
{"formula": "LuSeI", "space_group": "Pmmn", "property": "refractive index and optical absorption", "method": {"name": "r²SCAN+rVV10 by independent particles, moved to HSE06's gap, without excitons, local fields, phonons or spin–orbit coupling", "program": "dft", "known_error": "In our tests on 54 crystals with direct gaps over 1.2 eV, it missed the refractive index measured below the gap by 3% on average, while Abbe numbers were about a quarter too high, and absorption near the edge was often only half the measured."}, "notes": ["Local fields would lower the index and the absorption most for light polarised perpendicular to its layers. In our tests on four layered semiconductors, that index less the one within the layers was 0.2 to 0.6 too high, so a large birefringence may be half the real one, and a small one many times too small or of the wrong sign. If p, d or f levels of I form a band edge, spin–orbit coupling mixes them, which can brighten a weak or forbidden transition, though not one that parity forbids, and can shrink the spread between polarisations.", "The onsets share the error of HSE06's gap. In our tests on 150 semiconductors to which it gave 1 to 4 eV, HSE06 missed the measured gap by 0.3 eV on average, and was up to about 1 eV too narrow in ionic ones.", "The remaining notes are on the crystal's structure and ground state.", "The gap in r²SCAN+rVV10 is typically 20 to 30% too narrow, by our tests.", "With spin–orbit coupling a gap in r²SCAN+rVV10 is usually too narrow, so it needn't be nearer the real one than the gap without."], "caution": "Some of these results are doubtful; see the notes after them.", "values": {"refractive_index_at_long_wavelengths": 2.3, "electronic_permittivity": 5.3, "refractive_index_at_589_nm": 2.43, "refractive_index_at_589_nm_by_polarisation": {"along a": 2.48, "along b": 2.48, "along c": 2.34}, "birefringence_at_long_wavelengths": 0.1, "birefringence_at_589_nm": 0.138, "abbe_number": 13, "onset_of_direct_absorption_at_1_per_μm_eV": 3.69, "onset_above_band_gap_eV": 0.72, "onset_of_direct_absorption_at_10_per_μm_eV": 3.85, "direct_absorption_at_589_nm_per_μm": 0, "efficiency_of_an_ideal_solar_cell_0.5_μm_thick_by_direct_absorption_percent": 0.7}, "structure": {"origin_choice": 2, "cell": {"a": 4.11, "b": 5.523, "c": 8.805}, "sites": [["Lu", "2a", 0.25, 0.25, 0.1227], ["Se", "2b", 0.25, 0.75, 0.0932], ["I", "2b", 0.25, 0.75, 0.6341]], "relaxed_in": "r²SCAN+rVV10", "starting_structure": "a calculated one, made by putting other elements into a structure from the Materials Project or the Crystallography Open Database and relaxing it with the learned potential PET-OMat"}, "ground_state": {"method": "r²SCAN+rVV10", "program": "dft", "energy_above_hull_meV_per_atom": 0, "magnetic_order": "none"}, "notes_on_the_results": {"notes": ["Every transition is moved up by 0.51 eV, which makes the least direct gap 2.97 eV, as in HSE06. That is also its band gap.", "The transition across r²SCAN+rVV10's least direct gap, at Γ, is forbidden or nearly so: its Kane energy 2|p|²/m is under 0.01 eV. The first transition at that point whose mean Kane energy is 1 eV or more lies 0.70 eV higher.", "Direct absorption that is under 1 per μm, but can still matter in a thick piece, begins at the least direct gap of 2.97 eV.", "Some polarisation reaches 1 per μm at 3.66 eV, and at 3.78 eV all of them do, a spread of 0.12 eV. By axis, it is first reached at 3.74 eV along a, 3.66 eV along b and 3.78 eV along c.", "Up to 10 eV, the mean ε₂, smoothed by 0.1 eV, has peaks of 9.1 at 4.2 eV, 6.5 at 5.8 eV and 7.7 at 7.9 eV.", "Sunlight (AM1.5G) offers 2.0 mA/cm² above the band gap of 2.97 eV, of which a film 500 nm thick on a mirror, with no reflection at its front, absorbs 0.3. With only the radiative loss of a perfect absorber with that gap, a film's efficiency would be 0.7%.", "Spin–orbit coupling, which is left out, narrows the least direct gap by 0.24 eV, and may move the onsets by as much. The Abbe number would be lower, with the edge so near to blue light."]}, "run_times": {"this_property": ["HSE06 single point with band energies (6 atoms, 64 k-points, bands at 2 k-points): 13 s on 16 vCPUs (AMD EPYC).", "r²SCAN+rVV10 single point with independent-particle optics (6 atoms, 80 k-points, 40-point k-mesh for the optics, 103 bands, k·p interpolation between the k-points): 74 s on 4 vCPUs (Intel Xeon).", "r²SCAN+rVV10 single point with independent-particle optics (6 atoms, 80 k-points, 1 k-point for the optics, 23 empty bands): 39 s on 4 vCPUs (Intel Xeon).", "Together these used 11 vCPU-minutes."]}}